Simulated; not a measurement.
{"formula": "PbB4O7", "space_group": "Pmn2_1", "property": "Raman spectrum", "method": {"name": "harmonic modes at Γ, from force constants, Born charges and Raman tensors by perturbation theory in r²SCAN, with Placzek's formula for a powder's areas at 532 nm and 300 K, off resonance", "program": "The DFT code, with our own scripts for the modes, their symmetries and their areas", "known_error": "In our tests on 40 insulators, half of 110 measured Raman lines were met within 1.4%, and nine in ten within 7%; the line of largest area was the one that is measured strongest in 8 of 10 crystals (whose spectra we took from memory), and no efficiency was set against a measured one."}, "notes": ["Strongest means of largest area. Widths aren't calculated, and a narrow line may stand taller.", "Only a few kinds of bond are examined in naming a mode's motion, so it may also stretch others.", "Polar modes are given at their transverse frequencies, with only the Raman area that is scattered within about 15 cm⁻¹ of those. Their longitudinal and oblique waves scatter at other frequencies, and are left out of the lines, the total and the shares.", "The vibrations are calculated without spin–orbit coupling, which can shift them with such heavy atoms.", "Stability away from Γ wasn't calculated.", "The remaining notes are on the crystal's structure and ground state.", "The gap in r²SCAN is typically 20 to 30% too narrow, by our tests.", "With spin–orbit coupling a gap in r²SCAN is usually too narrow, so it needn't be nearer the real one than the gap without."], "structure": {"cell": {"a": 10.858, "b": 4.46, "c": 4.249}, "sites": [["Pb", "2a", 0, 0.1962, 0], ["B", "4b", 0.1221, 0.6741, 0.4926], ["B", "4b", 0.2485, 0.8233, 0.9653], ["O", "2a", 0, 0.7641, 0.3852], ["O", "4b", 0.1367, 0.7304, 0.8245], ["O", "4b", 0.1446, 0.3609, 0.419], ["O", "4b", 0.2194, 0.872, 0.3197]], "relaxed_in": "r²SCAN", "starting_structure": "a measured one from the Crystallography Open Database"}, "values": {"lines_allowed_by_symmetry": 69, "strongest_line_cm-1": 104, "strongest_line_percent_of_area": 33, "strongest_line_efficiency_1e-9_per_cm_per_sr": 33, "total_efficiency_1e-9_per_cm_per_sr": 100, "lines": [{"frequency_cm-1": 49, "symmetry": "A1", "area_percent_of_strongest": null, "kinetic_energy_and_motion": "Pb 99%"}, {"frequency_cm-1": 64, "symmetry": "B2", "area_percent_of_strongest": "<1", "kinetic_energy_and_motion": "Pb 97%"}, {"frequency_cm-1": 79, "symmetry": "B2", "area_percent_of_strongest": 37, "kinetic_energy_and_motion": "Pb 45%, O 41%"}, {"frequency_cm-1": 104, "symmetry": "A1", "area_percent_of_strongest": 100, "kinetic_energy_and_motion": "Pb 43%, O 43%"}, {"frequency_cm-1": 106, "symmetry": "A2", "area_percent_of_strongest": 1, "kinetic_energy_and_motion": "Pb 97%"}, {"frequency_cm-1": 122, "symmetry": "B1", "area_percent_of_strongest": 17, "kinetic_energy_and_motion": "O 44%, Pb 42%"}, {"frequency_cm-1": 164, "symmetry": "B1", "area_percent_of_strongest": "<1", "kinetic_energy_and_motion": "O 74%, B 26%"}, {"frequency_cm-1": 176, "symmetry": "A2", "area_percent_of_strongest": "<1", "kinetic_energy_and_motion": "O 72%, B 26%"}, {"frequency_cm-1": 245, "symmetry": "B2", "area_percent_of_strongest": 2, "kinetic_energy_and_motion": "O 97%"}, {"frequency_cm-1": 247, "symmetry": "A1", "area_percent_of_strongest": 4, "kinetic_energy_and_motion": "O 93%"}, {"frequency_cm-1": 262, "symmetry": "A2", "area_percent_of_strongest": 13, "kinetic_energy_and_motion": "O 90%"}, {"frequency_cm-1": 273, "symmetry": "B1", "area_percent_of_strongest": 10, "kinetic_energy_and_motion": "O 97%"}, {"frequency_cm-1": 281, "symmetry": "B2", "area_percent_of_strongest": "<1", "kinetic_energy_and_motion": "O 76%, B 23%"}, {"frequency_cm-1": 292, "symmetry": "B2", "area_percent_of_strongest": 1, "kinetic_energy_and_motion": "O 83%, B 16%"}, {"frequency_cm-1": 293, "symmetry": "A1", "area_percent_of_strongest": 4, "kinetic_energy_and_motion": "O 85%, B 15%"}, {"frequency_cm-1": 325, "symmetry": "A2", "area_percent_of_strongest": "<1", "kinetic_energy_and_motion": "O 91%"}, {"frequency_cm-1": 351, "symmetry": "A1", "area_percent_of_strongest": 15, "kinetic_energy_and_motion": "O 92%"}, {"frequency_cm-1": 412, "symmetry": "A2", "area_percent_of_strongest": 3, "kinetic_energy_and_motion": "O 92%"}, {"frequency_cm-1": 423, "symmetry": "A1", "area_percent_of_strongest": 3, "kinetic_energy_and_motion": "O 97%"}, {"frequency_cm-1": 432, "symmetry": "B2", "area_percent_of_strongest": "<1", "kinetic_energy_and_motion": "O 91%"}, {"frequency_cm-1": 433, "symmetry": "B1", "area_percent_of_strongest": 3, "kinetic_energy_and_motion": "O 80%, B 20%"}, {"frequency_cm-1": 486, "symmetry": "A1", "area_percent_of_strongest": 3, "kinetic_energy_and_motion": "O 86%"}, {"frequency_cm-1": 487, "symmetry": "A2", "area_percent_of_strongest": "<1", "kinetic_energy_and_motion": "O 59%, B 41%"}, {"frequency_cm-1": 504, "symmetry": "B1", "area_percent_of_strongest": "<1", "kinetic_energy_and_motion": "O 95%"}, {"frequency_cm-1": 507, "symmetry": "B2", "area_percent_of_strongest": "<1", "kinetic_energy_and_motion": "O 94%"}, {"frequency_cm-1": 525, "symmetry": "A2", "area_percent_of_strongest": 4, "kinetic_energy_and_motion": "O 69%, B 31%"}, {"frequency_cm-1": 544, "symmetry": "B2", "area_percent_of_strongest": "<1", "kinetic_energy_and_motion": "O 93%"}, {"frequency_cm-1": 564, "symmetry": "A1", "area_percent_of_strongest": 1, "kinetic_energy_and_motion": "O 77%, B 23%"}, {"frequency_cm-1": 603, "symmetry": "B1", "area_percent_of_strongest": "<1", "kinetic_energy_and_motion": "O 89%"}, {"frequency_cm-1": 606, "symmetry": "A2", "area_percent_of_strongest": "<1", "kinetic_energy_and_motion": "O 67%, B 33%"}, {"frequency_cm-1": 611, "symmetry": "B2", "area_percent_of_strongest": "<1", "kinetic_energy_and_motion": "O 88%"}, {"frequency_cm-1": 622, "symmetry": "A1", "area_percent_of_strongest": 2, "kinetic_energy_and_motion": "O 71%, B 29%"}, {"frequency_cm-1": 622, "symmetry": "B1", "area_percent_of_strongest": "<1", "kinetic_energy_and_motion": "B 70%, O 30%; stretches B–O"}, {"frequency_cm-1": 626, "symmetry": "A1", "area_percent_of_strongest": "<1", "kinetic_energy_and_motion": "O 56%, B 44%"}, {"frequency_cm-1": 627, "symmetry": "A2", "area_percent_of_strongest": "<1", "kinetic_energy_and_motion": "B 71%, O 29%; stretches B–O"}, {"frequency_cm-1": 649, "symmetry": "B1", "area_percent_of_strongest": "<1", "kinetic_energy_and_motion": "O 65%, B 35%"}, {"frequency_cm-1": 695, "symmetry": "A1", "area_percent_of_strongest": 4, "kinetic_energy_and_motion": "B 50%, O 50%"}, {"frequency_cm-1": 704, "symmetry": "B2", "area_percent_of_strongest": 1, "kinetic_energy_and_motion": "B 56%, O 44%; stretches B–O"}, {"frequency_cm-1": 708, "symmetry": "A2", "area_percent_of_strongest": 1, "kinetic_energy_and_motion": "O 60%, B 40%; stretches B–O"}, {"frequency_cm-1": 719, "symmetry": "A1", "area_percent_of_strongest": "<1", "kinetic_energy_and_motion": "O 56%, B 44%; stretches B–O"}, {"frequency_cm-1": 735, "symmetry": "A2", "area_percent_of_strongest": "<1", "kinetic_energy_and_motion": "O 78%, B 22%"}, {"frequency_cm-1": 773, "symmetry": "B1", "area_percent_of_strongest": "<1", "kinetic_energy_and_motion": "O 71%, B 29%; stretches B–O"}, {"frequency_cm-1": 784, "symmetry": "B2", "area_percent_of_strongest": "<1", "kinetic_energy_and_motion": "B 52%, O 48%; stretches B–O"}, {"frequency_cm-1": 786, "symmetry": "B1", "area_percent_of_strongest": "<1", "kinetic_energy_and_motion": "O 68%, B 32%; stretches B–O"}, {"frequency_cm-1": 795, "symmetry": "A2", "area_percent_of_strongest": "<1", "kinetic_energy_and_motion": "O 85%"}, {"frequency_cm-1": 800, "symmetry": "B2", "area_percent_of_strongest": "<1", "kinetic_energy_and_motion": "O 96%"}, {"frequency_cm-1": 806, "symmetry": "A1", "area_percent_of_strongest": 1, "kinetic_energy_and_motion": "O 89%"}, {"frequency_cm-1": 871, "symmetry": "A1", "area_percent_of_strongest": 2, "kinetic_energy_and_motion": "O 51%, B 49%; stretches B–O"}, {"frequency_cm-1": 876, "symmetry": "B1", "area_percent_of_strongest": "<1", "kinetic_energy_and_motion": "O 66%, B 34%; stretches B–O"}, {"frequency_cm-1": 880, "symmetry": "B2", "area_percent_of_strongest": "<1", "kinetic_energy_and_motion": "O 68%, B 32%; stretches B–O"}, {"frequency_cm-1": 914, "symmetry": "B1", "area_percent_of_strongest": 7, "kinetic_energy_and_motion": "B 81%, O 19%; stretches B–O"}, {"frequency_cm-1": 927, "symmetry": "A2", "area_percent_of_strongest": 4, "kinetic_energy_and_motion": "B 66%, O 34%; stretches B–O"}, {"frequency_cm-1": 937, "symmetry": "B2", "area_percent_of_strongest": "<1", "kinetic_energy_and_motion": "B 83%, O 17%; stretches B–O"}, {"frequency_cm-1": 950, "symmetry": "B2", "area_percent_of_strongest": 3, "kinetic_energy_and_motion": "B 65%, O 35%; stretches B–O"}, {"frequency_cm-1": 964, "symmetry": "B1", "area_percent_of_strongest": "<1", "kinetic_energy_and_motion": "B 51%, O 49%; stretches B–O"}, {"frequency_cm-1": 989, "symmetry": "B1", "area_percent_of_strongest": 1, "kinetic_energy_and_motion": "B 59%, O 41%; stretches B–O"}, {"frequency_cm-1": 1004, "symmetry": "A1", "area_percent_of_strongest": 5, "kinetic_energy_and_motion": "B 63%, O 37%; stretches B–O"}, {"frequency_cm-1": 1007, "symmetry": "A2", "area_percent_of_strongest": "<1", "kinetic_energy_and_motion": "B 62%, O 38%; stretches B–O"}, {"frequency_cm-1": 1013, "symmetry": "A1", "area_percent_of_strongest": 15, "kinetic_energy_and_motion": "B 91%; stretches B–O"}, {"frequency_cm-1": 1032, "symmetry": "B2", "area_percent_of_strongest": 4, "kinetic_energy_and_motion": "B 76%, O 24%; stretches B–O"}, {"frequency_cm-1": 1044, "symmetry": "A2", "area_percent_of_strongest": "<1", "kinetic_energy_and_motion": "O 60%, B 40%; stretches B–O"}, {"frequency_cm-1": 1075, "symmetry": "B1", "area_percent_of_strongest": 1, "kinetic_energy_and_motion": "B 56%, O 44%; stretches B–O"}, {"frequency_cm-1": 1075, "symmetry": "B2", "area_percent_of_strongest": 2, "kinetic_energy_and_motion": "B 63%, O 37%; stretches B–O"}, {"frequency_cm-1": 1083, "symmetry": "A2", "area_percent_of_strongest": "<1", "kinetic_energy_and_motion": "B 75%, O 25%; stretches B–O"}, {"frequency_cm-1": 1090, "symmetry": "A1", "area_percent_of_strongest": 12, "kinetic_energy_and_motion": "B 76%, O 24%; stretches B–O"}, {"frequency_cm-1": 1130, "symmetry": "A2", "area_percent_of_strongest": 2, "kinetic_energy_and_motion": "B 50%, O 49%; stretches B–O"}, {"frequency_cm-1": 1146, "symmetry": "A1", "area_percent_of_strongest": 2, "kinetic_energy_and_motion": "O 53%, B 47%; stretches B–O"}, {"frequency_cm-1": 1189, "symmetry": "B1", "area_percent_of_strongest": "<1", "kinetic_energy_and_motion": "B 62%, O 38%; stretches B–O"}, {"frequency_cm-1": 1332, "symmetry": "B2", "area_percent_of_strongest": "<1", "kinetic_energy_and_motion": "B 66%, O 34%; stretches B–O"}], "optical_modes_by_where_symmetry_allows_them": {"Raman": "17A2", "Raman and infrared": "18A1 + 16B1 + 18B2"}, "mean_electronic_permittivity": 3.7}, "ground_state": {"method": "r²SCAN", "program": "dft", "energy_above_hull_meV_per_atom": 0, "magnetic_order": "none"}, "notes_on_the_results": {"notes": ["Its lines under 50 cm⁻¹ aren't counted among the strongest, in the shares or in the efficiencies. They lie close to the laser's own line, and their areas go nearly as the inverse square of an unsure frequency. As calculated, and in percent of the strongest line above 50 cm⁻¹, the area is 32 at 49 cm⁻¹.", "For the three strongest lines above 50 cm⁻¹, the sites with at least 15% of the kinetic energy are: Pb (43%) in the A1 line at 104 cm⁻¹; Pb (45%) in the B2 line at 79 cm⁻¹; Pb (42%) and O4 (15%) in the B1 line at 122 cm⁻¹. An element's sites are numbered in the structure's order."]}, "run_times": {"this_property": ["r²SCAN DFPT Γ-point phonons, permittivity and Born charges with their ground state (24 atoms, 60 k-points, further k-points of its own for the field's response): 50 s on 16 vCPUs (AMD EPYC).", "r²SCAN DFPT Raman tensors and χ⁽²⁾ with their ground state (24 atoms, 32 k-points, 50-point k-mesh for the density and further k-points of its own for the field's response): 57 s on 16 vCPUs (AMD EPYC).", "Together these used 29 vCPU-minutes."]}}